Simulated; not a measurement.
{"formula": "Hf3Mn2In3", "space_group": "P-62m", "property": "orbital make-up of the electronic states", "method": {"name": "r²SCAN, with Löwdin's projections of the states", "program": "our DFT code", "known_error": "In our tests on 61 crystals, our DFT code and VASP agreed within 0.05 eV on a centre and 1 point on a share nine times in ten, but another choice of orbitals often changes a share by 10 to 60% of itself, and typically moves a centre by 0.1 eV, or by 0.3 for an early metal's d and 0.7 for a metal's p."}, "notes": ["Our DFT code projects the states on free atoms' orbitals, made orthogonal by Löwdin's method, and our own script averages over energy, so counts and shares are approximate.", "A shell's centre is the mean energy of the middle 80% of its filled states, over all its element's atoms, and its marks are the means around their 10% and 90% points. Its count includes its share of the bonds, so a formally empty shell has one too.", "Energies are from the Fermi level, and states are counted down to −12 eV, or −17 for Hf 5d, In 5s and In 5p. A shell may have gaps between its marks, so its centre is a mean and needn't be a level. Weight in a distant band can pull a mark far out, and the centre too.", "Densities of states are of both spins, and are converged to about 5%, except beside narrow peaks and in dips. Those at the Fermi level are averaged over about 0.1 eV, so beside a steep edge they take in its tail.", "The rest of the states lies in shells that aren't named, such as most elements' outer s, or in no orbital, as between the atoms. Most metals' empty p shells aren't projected on, so their neighbours' counts and shares take in part of that weight.", "These states are calculated without spin–orbit coupling, which would split Hf 5d and In 5p.", "The remaining notes are on the crystal's structure and ground state.", "r²SCAN can give a metal moments that are too large, or that the real one lacks, and can choose the wrong order."], "values": {"filled_shells": {"Hf 5d": {"electrons_per_atom": 3.2, "centre_eV": -2.06, "lower_mark_eV": -5.0, "upper_mark_eV": -0.4}, "Mn 3d": {"electrons_per_atom": 5.6, "centre_eV": -2.65, "lower_mark_eV": -3.7, "upper_mark_eV": -0.8}, "In 5s": {"electrons_per_atom": 1.1, "centre_eV": -6.27, "lower_mark_eV": -8.7, "upper_mark_eV": -2.6}, "In 5p": {"electrons_per_atom": 2.3, "centre_eV": -3.07, "lower_mark_eV": -6.8, "upper_mark_eV": -0.7}}, "states_at_the_fermi_level_per_eV_per_atom": 0.53, "mean_states_per_eV_per_atom_in_ranges_from_the_fermi_level": {"−1.5 to 0 eV": 0.71, "−0.3 to 0 eV": 0.51, "0 to 0.3 eV": 0.45, "0 to 1.5 eV": 0.65}, "shares_at_the_fermi_level_percent": {"Hf 5d": 46, "Mn 3d": 33, "In 5p": 12, "In 5s": 2, "the rest": 7}, "states_at_the_fermi_level_per_eV_per_atom_of_its_element": {"Hf 5d": 0.64, "Mn 3d": 0.7, "In 5s": 0.024, "In 5p": 0.17}}, "structure": {"cell": {"a": 7.41, "c": 3.323}, "sites": [["Hf", "3f", 0.4158, 0, 0], ["Mn", "2d", "1/3", "2/3", 0.5], ["In", "3g", 0.7622, 0, 0.5]], "relaxed_in": "r²SCAN", "starting_structure": "a calculated one from the Alexandria database"}, "ground_state": {"method": "r²SCAN", "program": "our DFT code", "energy_above_hull_meV_per_atom": 49, "magnetic_order": "ferromagnetic"}, "notes_on_the_results": {"notes": ["Within 1.5 eV of the Fermi level the density of states, per eV and atom and averaged over about 0.1 eV, is highest (1.01) at −0.80 eV. Within 1.5 eV of the Fermi level it is lowest (0.37) at the upper end of that range."]}, "run_times": {"this_property": ["Our DFT code, r²SCAN single point with density of states (8 atoms, 396 k-points, 2,000-point k-mesh for the density of states, spin-polarised): 52 s on 16 vCPUs (AMD EPYC)."]}}